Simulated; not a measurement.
{"series": "Ru(0001) | about 7.5 Cl atoms per nm² | another conductor", "what_changes": "that conductor, and with it the match of the lattices", "about": "These values are gathered from the members' own records, and the series may have further members that aren't given here. A pair of members is compared in the methods that have both. The methods disagree on it if two put it in opposite orders, each by more than any stated margin, and it's otherwise too close to tell if one is within that margin. Signs are counted likewise. A percentage is null where the mean size is within the margin. Agreement between methods doesn't show that they're right.", "quantities": [{"quantity": "the specific resistance at 300 K, in fΩ m²", "methods_and_checks": [{"for": ["Cu(111)", "Mo(110)", "NiAl(110)", "Rh(111)", "Ru(0001)", "RuAl(110)"], "about": "Landauer transmission at zero bias between perfect leads, by plane-wave DFT, with every method on one structure. The value is 1/G − (1/G₁ + 1/G₂)/2, where G₁ and G₂ are the ballistic conductances of the two leads alone. A join with foreign atoms is in the lowest form that was found with the conductors' faces free to rearrange, and not as a process would leave it. Leads of one conductor are aligned or twinned, so their clean join has no ordinary grain boundary and little or no resistance, whereas two conductors' has its own. Its values can differ twofold between nearly tied forms, or between repeats. This method missed its lab check. On sharp joins of 27 pairs of elemental metals, the main method differed from the resistances measured in cold, mostly sputtered multilayers by a factor of 1.8 on average, with 16 too high, and several off by over threefold. A magnet counted by a quarter of the sum of its two spins' resistances. Without the 4 pairs that mix most in those samples the mean factor was 1.6. Where two pairs' measurements differ by over 75%, it ordered them rightly 83% of the time. Through a layer of h-BN it was many orders of magnitude under the one measurement, whose transferred sheet may not have been in clean contact. We found no usable measurement for a conducting liner, a residue or a compound's join."}, {"for": ["Co(0001)"], "about": "Landauer transmission at zero bias between perfect leads, by plane-wave DFT, with every method on one structure. The value is 1/G − (1/G₁ + 1/G₂)/2, where G₁ and G₂ are the ballistic conductances of the two leads alone. In a magnet each spin's resistance is found alone, and the two are combined in parallel. A join with foreign atoms is in the lowest form that was found with the conductors' faces free to rearrange, and not as a process would leave it. Leads of one conductor are aligned or twinned, so their clean join has no ordinary grain boundary and little or no resistance, whereas two conductors' has its own. Its values can differ twofold between nearly tied forms, or between repeats. This method missed its lab check. On sharp joins of 27 pairs of elemental metals, the main method differed from the resistances measured in cold, mostly sputtered multilayers by a factor of 1.8 on average, with 16 too high, and several off by over threefold. A magnet counted by a quarter of the sum of its two spins' resistances. Without the 4 pairs that mix most in those samples the mean factor was 1.6. Where two pairs' measurements differ by over 75%, it ordered them rightly 83% of the time. Through a layer of h-BN it was many orders of magnitude under the one measurement, whose transferred sheet may not have been in clean contact. We found no usable measurement for a conducting liner, a residue or a compound's join."}], "members": [{"member": "Cu(111)", "note": "It has 6.8 per nm². 13:12 cells of Cu:Ru, with their closest rows 16° apart and strains of up to 1.4%. From the bottom up, the repeat's layers of atoms around the Cl are 13 Cu / 13 Cu / 5 Cl + 4 Cu / 12 Cu / 12 Ru, with 2.0, 2.2, 2.1 and 2.1 Å between their mean heights. The plane there that the fewest bonds between the leads' atoms cross has 27% as many as in the lower crystal, counting a bond as fading from 2.72 to 3.04 Å. Other forms, in r²SCAN: 2.73 (0.01 J/m² higher) and 2.56 (0.02 J/m² higher).", "r²SCAN": 2.7, "PBEsol": 2.48, "LAK": 2.84}, {"member": "Co(0001)"}, {"member": "Mo(110)", "note": "It has 7.2 per nm². 14:15 cells of Mo:Ru, with their closest rows 11° apart and strains of up to 1.4%. From the bottom up, the repeat's layers of atoms around the Cl are 14 Mo / 14 Mo / 9 Mo + 2 Cl / 3 Cl / 6 Mo + 3 Ru + 2 Cl (over 0.8 Å) / 15 Ru / 15 Ru, with 2.2, 2.2, 1.2, 1.3, 2.2 and 2.1 Å between their mean heights. The plane there that the fewest bonds between the leads' atoms cross has 47% as many as in the lower crystal, counting a bond as fading from 2.77 to 3.1 Å. Other forms, in r²SCAN: 1.35 (0.05 J/m² higher) and 1.45 (0.05 J/m² higher).", "r²SCAN": 1.59, "PBEsol": 1.52, "LAK": 1.68}, {"member": "NiAl(110)", "note": "It has 7.3 per nm². 13:7 cells of Ru:NiAl, with their closest rows 0° apart and strains of up to 1.1%. From the bottom up, the repeat's layers of atoms around the Cl are 13 Ru / 13 Ru / 4 Cl + 4 Ni + 3 Al (over 0.8 Å) / 4 Al + 3 Ni + 2 Cl / 7 Al + 7 Ni / 7 Al + 7 Ni, with 2.1, 2.3, 2.0, 2.0 and 2.0 Å between their mean heights. The plane there that the fewest bonds between the leads' atoms cross has 42% as many as in the lower crystal, counting a bond as fading from 2.72 to 3.03 Å. Other forms, in r²SCAN: 2.38 (0.04 J/m² higher) and 2.36 (0.05 J/m² higher, and with moments of up to 0.5 μB).", "r²SCAN": 2.47, "PBEsol": 2.37, "LAK": 2.55}, {"member": "Rh(111)", "note": "It has 7.1 per nm². 9:9 cells of Ru:Rh, with their closest rows 0° apart and strains of up to 0.3%. From the bottom up, the repeat's layers of atoms around the Cl are 9 Ru / 9 Ru / 4 Cl + 3 Rh / 9 Rh, with 2.1, 2.2 and 2.4 Å between their mean heights. The plane there that the fewest bonds between the leads' atoms cross has 28% as many as in the lower crystal, counting a bond as fading from 2.77 to 3.09 Å. Other forms, in r²SCAN: 1.18 (0.01 J/m² higher) and 1.09 (0.03 J/m² higher).", "r²SCAN": 1.15, "PBEsol": 1.06, "LAK": 1.24}, {"member": "Ru(0001)", "note": "It has 7.0 per nm². From the bottom up, the repeat's layers of atoms around the Cl are 9 Ru / 9 Ru / 4 Cl + 3 Ru / 9 Ru / 9 Ru, with 2.1, 2.2, 2.2 and 2.1 Å between their mean heights. The plane there that the fewest bonds between the leads' atoms cross has 30% as many as in the lower crystal, counting a bond as fading from 2.72 to 3.04 Å. Other forms, in r²SCAN: 1.31 (0.07 J/m² higher) and 1.31 (0.07 J/m² higher).", "r²SCAN": 0.953, "PBEsol": 0.895, "LAK": 1.02}, {"member": "RuAl(110)", "note": "It has 7.2 per nm². 15:8 cells of Ru:RuAl, with their closest rows 0° apart and strains of up to 2.0%. From the bottom up, the repeat's layers of atoms around the Cl are 15 Ru / 15 Ru / 6 Ru + 4 Cl + 2 Al (over 1.0 Å) / 1 Cl / 6 Al + 4 Ru + 2 Cl / 8 Al + 8 Ru / 8 Al + 8 Ru, with 2.1, 2.2, 1.1, 1.2, 2.1 and 2.1 Å between their mean heights. The plane there that the fewest bonds between the leads' atoms cross has 33% as many as in the lower crystal, counting a bond as fading from 2.72 to 3.04 Å. Other forms, in r²SCAN: 2.85 (0.01 J/m² higher) and 2.75 (0.01 J/m² higher).", "r²SCAN": 2.7, "PBEsol": 2.54, "LAK": 2.89}]}, {"quantity": "the least work of separation that was found, with the foreign atoms free to take either face, in J/m²", "methods_and_checks": ["Plane-wave DFT, at 0 K, with the other methods as single points. A join with foreign atoms is in the lowest form that was found with the conductors' faces free to rearrange, and not as a process would leave it. Leads of one conductor are aligned or twinned, so their clean join has no ordinary grain boundary and little or no resistance, whereas two conductors' has its own. Its values can differ twofold between nearly tied forms, or between repeats. The work of separation is the least that was found for a cut at the join, with the foreign atoms free to take any place on either face, so a fast crack may need more. The leads' atoms only relax after each such move, though that can rebuild a face. None comes from or goes to the bulk on parting, so the faces keep any vacancies of the join. Works of adhesion missed our lab check, on 12 similar pairs, nearly all with Cu. Clean cells at 0 K differed from the measurements, most of which were made hot, by 99% of their size on average (10 too high)."], "members": [{"member": "Cu(111)", "note": "It has 6.8 per nm². 13:12 cells of Cu:Ru, with their closest rows 16° apart and strains of up to 1.4%. From the bottom up, the repeat's layers of atoms around the Cl are 13 Cu / 13 Cu / 5 Cl + 4 Cu / 12 Cu / 12 Ru, with 2.0, 2.2, 2.1 and 2.1 Å between their mean heights. The plane there that the fewest bonds between the leads' atoms cross has 27% as many as in the lower crystal, counting a bond as fading from 2.72 to 3.04 Å. A small or negative work, as in RPBE, is unsure, since these methods have no long-range dispersion and only r²SCAN relaxed the gap.", "r²SCAN": 0.8, "PBEsol": 0.91, "RPBE": 0.14}, {"member": "Co(0001)"}, {"member": "Mo(110)", "note": "It has 7.2 per nm². 14:15 cells of Mo:Ru, with their closest rows 11° apart and strains of up to 1.4%. From the bottom up, the repeat's layers of atoms around the Cl are 14 Mo / 14 Mo / 9 Mo + 2 Cl / 3 Cl / 6 Mo + 3 Ru + 2 Cl (over 0.8 Å) / 15 Ru / 15 Ru, with 2.2, 2.2, 1.2, 1.3, 2.2 and 2.1 Å between their mean heights. The plane there that the fewest bonds between the leads' atoms cross has 47% as many as in the lower crystal, counting a bond as fading from 2.77 to 3.1 Å.", "r²SCAN": 2.04, "PBEsol": 2.33, "RPBE": 1.4}, {"member": "NiAl(110)", "note": "It has 7.3 per nm². 13:7 cells of Ru:NiAl, with their closest rows 0° apart and strains of up to 1.1%. From the bottom up, the repeat's layers of atoms around the Cl are 13 Ru / 13 Ru / 4 Cl + 4 Ni + 3 Al (over 0.8 Å) / 4 Al + 3 Ni + 2 Cl / 7 Al + 7 Ni / 7 Al + 7 Ni, with 2.1, 2.3, 2.0, 2.0 and 2.0 Å between their mean heights. The plane there that the fewest bonds between the leads' atoms cross has 42% as many as in the lower crystal, counting a bond as fading from 2.72 to 3.03 Å. On parting, 3 Al + 2 Ni of the leads moved by over 1 Å (up to 2.5), and the work includes whatever that rebuilding gains.", "r²SCAN": 1.04, "PBEsol": 1.2, "RPBE": 0.51}, {"member": "Rh(111)", "note": "It has 7.1 per nm². 9:9 cells of Ru:Rh, with their closest rows 0° apart and strains of up to 0.3%. From the bottom up, the repeat's layers of atoms around the Cl are 9 Ru / 9 Ru / 4 Cl + 3 Rh / 9 Rh, with 2.1, 2.2 and 2.4 Å between their mean heights. The plane there that the fewest bonds between the leads' atoms cross has 28% as many as in the lower crystal, counting a bond as fading from 2.77 to 3.09 Å.", "r²SCAN": 1.34, "PBEsol": 1.59, "RPBE": 0.62}, {"member": "Ru(0001)", "note": "It has 7.0 per nm². From the bottom up, the repeat's layers of atoms around the Cl are 9 Ru / 9 Ru / 4 Cl + 3 Ru / 9 Ru / 9 Ru, with 2.1, 2.2, 2.2 and 2.1 Å between their mean heights. The plane there that the fewest bonds between the leads' atoms cross has 30% as many as in the lower crystal, counting a bond as fading from 2.72 to 3.04 Å.", "r²SCAN": 1.44, "PBEsol": 1.75, "RPBE": 0.69}, {"member": "RuAl(110)", "note": "It has 7.2 per nm². 15:8 cells of Ru:RuAl, with their closest rows 0° apart and strains of up to 2.0%. From the bottom up, the repeat's layers of atoms around the Cl are 15 Ru / 15 Ru / 6 Ru + 4 Cl + 2 Al (over 1.0 Å) / 1 Cl / 6 Al + 4 Ru + 2 Cl / 8 Al + 8 Ru / 8 Al + 8 Ru, with 2.1, 2.2, 1.1, 1.2, 2.1 and 2.1 Å between their mean heights. The plane there that the fewest bonds between the leads' atoms cross has 33% as many as in the lower crystal, counting a bond as fading from 2.72 to 3.04 Å. On parting, 1 Ru of the leads moved by over 1 Å (up to 2.6), and the work includes whatever that rebuilding gains.", "r²SCAN": 1.89, "PBEsol": 2.05, "RPBE": 1.32}]}]}